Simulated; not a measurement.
{"formula": "La2H2ICl3", "space_group": "P3m1", "property": "electric field gradients and quadrupole couplings", "method": {"name": "r²SCAN+rVV10", "program": "dft", "known_error": "In our tests on 74 crystals, 83 quadrupole couplings of various elements lay typically 10% from the measured ones, and within 25% four times in five, though small ones can be far off."}, "notes": ["The gradients are for atoms at rest. Vzz is the tensor's principal value of largest size. A coupling is the size of eQVzz/h, for the isotope's tabulated quadrupole moment Q (Stone, IAEA, INDC(NDS)-0833, 2021). A site's number counts its element's sites in the structure's order.", "Spin–orbit coupling is left out, which can move the gradients at and beside I. In our tests it moved some heavy elements' by next to nothing, and Bi's in Bi₂Se₃ by over half.", "Our tests had no ²H.", "The remaining notes are on the crystal's structure and ground state.", "The gap of a halide in r²SCAN+rVV10 is typically 25 to 35% too narrow, by our tests.", "With spin–orbit coupling a gap in r²SCAN+rVV10 is usually too narrow, so it needn't be nearer the real one than the gap without."], "caution": "The crystal's structure or ground state is in some doubt; see the notes after the results.", "structure": {"cell": {"a": 4.083, "c": 13.5}, "sites": [["La", "1a", 0, 0, 0], ["La", "1a", 0, 0, 0.4691], ["H", "1b", "1/3", "2/3", 0.4691], ["H", "1c", "2/3", "1/3", 0.9959], ["I", "1b", "1/3", "2/3", 0.8339], ["Cl", "1b", "1/3", "2/3", 0.1283], ["Cl", "1c", "2/3", "1/3", 0.3389], ["Cl", "1c", "2/3", "1/3", 0.5993]], "relaxed_in": "r²SCAN+rVV10", "starting_structure": "a calculated one from the Open Quantum Materials Database"}, "values": {"sites": {"La1": {"Vzz_1e21_V_per_m2": 9.19, "asymmetry": 0.0, "isotope": "139La", "quadrupole_coupling_size_MHz": 45.8, "highest_NQR_line_MHz": 9.81}, "La2": {"Vzz_1e21_V_per_m2": 12.4, "asymmetry": 0.0, "isotope": "139La", "quadrupole_coupling_size_MHz": 61.5, "highest_NQR_line_MHz": 13.2}, "H1": {"Vzz_1e21_V_per_m2": -0.39, "asymmetry": 0.0, "isotope": "2H", "quadrupole_coupling_size_MHz": 0.027, "highest_NQR_line_MHz": 0.02}, "H2": {"Vzz_1e21_V_per_m2": -0.4, "asymmetry": 0.0, "isotope": "2H", "quadrupole_coupling_size_MHz": 0.028, "highest_NQR_line_MHz": 0.021}, "I": {"Vzz_1e21_V_per_m2": 7.99, "asymmetry": 0.0, "isotope": "127I", "quadrupole_coupling_size_MHz": 133, "highest_NQR_line_MHz": 39.9}, "Cl1": {"Vzz_1e21_V_per_m2": 0.011, "asymmetry": 0.0, "Vzz_axis": "along c", "isotope": "35Cl", "quadrupole_coupling_size_MHz": 0.021, "highest_NQR_line_MHz": 0.011}, "Cl2": {"Vzz_1e21_V_per_m2": -0.71, "asymmetry": 0.0, "Vzz_axis": "along c", "isotope": "35Cl", "quadrupole_coupling_size_MHz": 1.41, "highest_NQR_line_MHz": 0.704}, "Cl3": {"Vzz_1e21_V_per_m2": -0.71, "asymmetry": 0.0, "Vzz_axis": "along c", "isotope": "35Cl", "quadrupole_coupling_size_MHz": 1.39, "highest_NQR_line_MHz": 0.697}}}, "ground_state": {"method": "r²SCAN+rVV10", "program": "dft", "energy_above_hull_meV_per_atom": 4, "magnetic_order": "none"}, "notes_on_the_results": {"notes": ["By Löwdin's projections, Cl1's p orbital along the axis of Vzz holds 1.80 electrons, and the two across it 1.80 each on average; Cl2's p orbital along the axis of Vzz holds 1.81 electrons, and the two across it 1.80 each on average; Cl3's p orbital along the axis of Vzz holds 1.81 electrons, and the two across it 1.80 each on average. These counts move charge from anions to cations, so they compare only between sites with like neighbours, and to about 0.03 electron. In our tests an imbalance of under 0.2 electron followed the gradient poorly.", "The remaining notes are on the crystal's structure and ground state.", "The crystal's relaxation moved far from the starting structure."]}, "run_times": {"this_property": ["r²SCAN+rVV10 single point with electric field gradients (8 atoms, 225 k-points): 18 s on 4 vCPUs (Intel Xeon).", "r²SCAN+rVV10 single point (8 atoms, 225 k-points): 17 s on 4 vCPUs (Intel Xeon).", "Together these used 2.3 vCPU-minutes."]}}